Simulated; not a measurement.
{"property": "binding energies and charge levels of a defect pair", "host": "bulk 2H-MoS₂", "formula": "MoS2", "space_group": "P6_3/mmc", "defect": "P on a site of S next to Ta on a site of Mo", "symbol": "P_S–Ta_Mo", "method": "The defects' values and the gaps are calculated by DFT, and not measured. The main ones are the hybrid HSE06's, with r²SCAN's beside them where those were obtained. The program is the DFT code, a plane-wave PAW code, at 420 eV, with one mean-value k-point in each supercell. In every functional the cell is held at the measured lattice, and the host's sites and the distances between them are r²SCAN's. At each charge r²SCAN relaxed many starts in the small cell (sites, bonds made or broken, spins and random moves), and the best of those in the main cell. HSE06 then relaxed the best few at the charges that might be stable, with further starts where a carrier might settle on one atom. Charged cells have Kumagai and Oba's correction (Phys. Rev. B 89, 195205), by our own code, with the static permittivity. Band edges are the perfect crystal's in the same functional, a hybrid's from a coarse mesh plus r²SCAN's change to a fine one, and they aren't shifted to the measured gap. A hybrid's band edges have the atoms where its own relaxed perfect supercell has them. As a check of the size, r²SCAN's lowest structures were relaxed again in the large cell. There is no spin–orbit coupling, dispersion term or vibrational energy. Each run's spin is collinear and fixed. Open shells with no net spin were tried only on dangling bonds in a covalent crystal, or where some moments had turned over by themselves. Holes on separate anions were mostly tried only with parallel spins, so their net spin is undecided.", "known_error": "Against 60 measured levels of pairs, most of them in Si and none a deep one in an oxide, this method's HSE06 missed by 0.09 eV on average and by at most 0.42, so close levels or spins may be in the wrong order, and 14 of the 60 came out metastable or at or beyond a band's edge. Against 18 measured binding energies HSE06 missed by 0.21 eV on average and by at most 0.74, nearly always binding too strongly. Other functionals' values weren't checked against measurements. Levels in wide-gap oxides and nitrides are probably less sure, since they move with the share of exact exchange. The large cell moved about 95% of r²SCAN's levels and bindings by 0.09 eV or less, though it tends to move a layered host's further. Searching 61 defects again, with three times the random moves, found a lower state in HSE06 for 5 of them, by 0.2 to 0.5 eV, and at 7 of 183 stable charges.", "definitions": "The two parts are nearest neighbours of their kinds of site, and an interstitial lies beside its partner or on an atom beside it. A binding energy is the separate parts' energy less the pair's, so it's positive where they attract. At a fixed charge the parts share it in the cheapest way that their counted states allow, which may leave a hole (h⁺) or an electron (e⁻) to the crystal. At a given Fermi level each has its own stable charge, and electrons come and go at that level. A neutral defect is the lowest of its neutral state and its charged ones with their carriers given to the crystal, at the band's edge or self-trapped. Each charge has the lowest sites, shape and spin that were found for it, so a level may join states on unlike sites. Levels are thermodynamic. Stable charges, structures and unlabelled values are HSE06's. A level at or just beyond an edge is of a localised state, and may lie inside the real gap, above all where HSE06's is too narrow. Another functional's values are for the same charges, from its own valence band, and may lie outside its own gap. They're left out where no such state was obtained in it, or its lowest isn't counted. A state isn't counted if a carrier has over 30% of its weight spread on the far half of the atoms, so shallow, hydrogen-like levels are missing, and such a donor or acceptor shows as charged across the gap. Nor is one in which the host breaks down at an extreme charge, by joining its anions with more holes than the parts bring or by further atoms leaving their sites, though most that have a milder charge's shape do count, as do most pairs with v_O at +2. Such states weren't searched in full. A state's energy is its cell's less the perfect cell's, with its electrons exchanged at the valence band's top and no reservoir for its atoms. Its nearest atoms are in Å from its middle. An atom's moment is the spin in its share of the cell, which can be a neighbour's dangling bond's. A small v is a vacancy.", "notes_with_values_in_HSE06_unless_they_name_another_method": ["Some of these results are doubtful; see the notes after them."], "band_gap_eV": {"HSE06": 1.33, "r2SCAN": 1.0}, "binding_energies": {"at_fixed_charge": [{"reaction": "P_S(-1) + Ta_Mo(-1) + 2 h⁺ → P_S–Ta_Mo(0)", "binding_eV": {"HSE06": -0.13}}, {"reaction": "P_S(-1) + Ta_Mo(-1) + h⁺ → P_S–Ta_Mo(-1)", "binding_eV": {"HSE06": -0.24}}, {"reaction": "P_S(-1) + Ta_Mo(-1) → P_S–Ta_Mo(-2)", "binding_eV": {"HSE06": -0.77, "r2SCAN": -0.72, "r2SCAN_in_the_large_cell": -0.69}}], "by_fermi_level_in_HSE06": [{"fermi_level": "the valence band's top", "reaction": "P_S(-1) + Ta_Mo(-1) → P_S–Ta_Mo(0) + 2 e⁻", "binding_eV": {"HSE06": -0.13}}, {"fermi_level": "mid-gap", "reaction": "P_S(-1) + Ta_Mo(-1) → P_S–Ta_Mo(-2)", "binding_eV": {"HSE06": -0.77}}, {"fermi_level": "the conduction band's bottom", "reaction": "P_S(-1) + Ta_Mo(-1) → P_S–Ta_Mo(-2)", "binding_eV": {"HSE06": -0.77}}], "between_neutral_defects_in_HSE06": {"binding_eV": {"HSE06": -0.13}, "with_their_carriers_in_the_crystal": ["P_S(-1)", "Ta_Mo(-1)"]}, "further_apart_in_r2SCAN": {"charge": -2, "about": "Some pairings beyond nearest neighbours, on the nearest pair's kinds of site, each relaxed once at its spin, with no search. A negative energy means that it's bound more strongly.", "pairings": [{"sites_apart_Å": 3.98, "energy_above_the_nearest_pair_eV": {"r2SCAN": -0.37}}, {"sites_apart_Å": 4.61, "energy_above_the_nearest_pair_eV": {"r2SCAN": -0.63}}, {"sites_apart_Å": 5.08, "energy_above_the_nearest_pair_eV": {"r2SCAN": -0.38}}, {"sites_apart_Å": 5.08, "energy_above_the_nearest_pair_eV": {"r2SCAN": -0.37}}, {"sites_apart_Å": 5.08, "energy_above_the_nearest_pair_eV": {"r2SCAN": -0.35}}]}}, "stable_charges_in_HSE06": [0, -1, -2], "charge_transition_levels": [{"transition": "(0/-1)", "above_valence_band_eV": {"HSE06": 0.11, "r2SCAN": 0.07, "r2SCAN_in_the_large_cell": 0.08}, "below_conduction_band_in_HSE06_eV": 1.22}, {"transition": "(-1/-2)", "above_valence_band_eV": {"HSE06": 0.53, "r2SCAN": 0.4, "r2SCAN_in_the_large_cell": 0.37}, "below_conduction_band_in_HSE06_eV": 0.8}], "parts_alone": {"P_S": {"stable_charges_in_HSE06": [-1], "charge_transition_levels": []}, "Ta_Mo": {"stable_charges_in_HSE06": [-1], "charge_transition_levels": []}}, "states": [{"method": "HSE06", "charge": 0, "stable_for_fermi_levels_eV": [0.0, 0.11], "net_spin_μB": 0, "structure": "One P lies on a 3-fold site of S, with 2 Mo at 2.38 to 2.39 Å and 1 Ta at 2.45 Å. One Ta lies on a 6-fold site of Mo, with 5 S at 2.42 to 2.45 Å and 1 P at 2.45 Å. Those two atoms are 2.45 Å apart.", "energy_eV": {"HSE06": -4827.171}, "of_which_Kumagai_Oba_correction_eV": 0, "nearest_atoms": ["P 0.00 0.95 -0.77", "Ta 0.00 -0.95 0.77", "Mo -1.58 1.84 0.77", "Mo 1.58 1.84 0.78", "S 1.63 -1.89 -0.76", "S -1.63 -1.89 -0.76", "S 1.63 -1.87 2.33", "S -1.63 -1.87 2.33", "S 0.00 0.94 2.33", "S -1.59 3.67 -0.74", "S 1.59 3.68 -0.74", "S 3.17 0.88 -0.74", "S -3.17 0.88 -0.75", "Mo -1.60 -3.70 0.79", "Mo 1.60 -3.71 0.79", "Mo 3.20 -0.95 0.78", "Mo -3.20 -0.96 0.78"]}, {"method": "HSE06", "charge": -1, "stable_for_fermi_levels_eV": [0.11, 0.53], "net_spin_μB": 1, "structure": "One Ta lies on a 6-fold site of Mo, with 5 S at 2.43 to 2.44 Å and 1 P at 2.46 Å. One P lies on a 3-fold site of S, with 2 Mo at 2.40 Å and 1 Ta at 2.46 Å. Those two atoms are 2.46 Å apart. Its largest moments, in μB, are 0.22 on P, 0.12 on Mo and 0.11 on Mo.", "energy_eV": {"HSE06": -4827.062}, "of_which_Kumagai_Oba_correction_eV": 0.136, "nearest_atoms": ["Ta -0.82 0.48 0.78", "P 0.82 -0.48 -0.78", "Mo 2.38 0.46 0.78", "Mo 0.80 -2.29 0.78", "S -2.44 -0.47 -0.76", "S -0.82 2.35 -0.76", "S -2.44 -0.48 2.34", "S -0.81 2.35 2.33", "S 0.81 -0.47 2.34", "S 3.96 -0.46 -0.75", "S 2.38 -3.21 -0.75", "S -0.81 -3.18 -0.75", "S 2.35 2.30 -0.75", "Mo -4.01 0.46 0.79", "Mo -2.41 3.24 0.79", "Mo -2.42 -2.30 0.78", "Mo 0.78 3.25 0.78"]}, {"method": "HSE06", "charge": -2, "stable_for_fermi_levels_eV": [0.53, 1.33], "net_spin_μB": 0, "structure": "One Ta lies on a 6-fold site of Mo, with 5 S at 2.43 to 2.44 Å and 1 P at 2.48 Å. One P lies on a 3-fold site of S, with 2 Mo at 2.44 Å, 1 Ta at 2.48 Å and 2 S at 3.12 to 3.13 Å. Those two atoms are 2.48 Å apart.", "energy_eV": {"HSE06": -4826.53}, "of_which_Kumagai_Oba_correction_eV": 0.512, "nearest_atoms": ["Ta -0.81 0.47 0.81", "P 0.81 -0.47 -0.81", "S -2.43 -0.46 -0.75", "S 0.80 -0.46 2.37", "S -0.82 2.34 -0.75", "S -2.44 -0.47 2.36", "Mo 2.37 0.47 0.81", "S -0.82 2.35 2.36", "Mo 0.78 -2.29 0.81", "S 3.93 -0.45 -0.73", "S 2.35 -3.19 -0.73", "S -0.81 -3.17 -0.72", "S 2.34 2.29 -0.72", "Mo -2.42 -2.29 0.80", "Mo 0.77 3.25 0.81", "Mo -4.01 0.47 0.81", "Mo -2.42 3.24 0.81"]}], "search": {"charges_tried": [-4, -3, -2, -1, 0, 1, 2], "r2SCAN_relaxations_in_the_small_cell": 213, "r2SCAN_relaxations_in_the_main_cell": 11, "HSE06_relaxations": 4}, "host_crystal": {"lattice": "measured (Physical Review B 65, 0921051, 2002), with the atoms relaxed in r²SCAN", "primitive_cell_Å": ["3.1690 0.0000 0.0000", "-1.5845 2.7444 0.0000", "0.0000 0.0000 12.3240"], "atoms_Å": ["Mo 0.0000 1.8296 3.0810", "Mo 1.5845 0.9148 9.2430", "S 0.0000 1.8296 7.6898", "S 1.5845 0.9148 4.6342", "S 1.5845 0.9148 1.5278", "S 0.0000 1.8296 10.7962"], "static_permittivity_in_r2SCAN_xx_yy_zz": [14.9, 14.9, 6.0], "supercells": {"small": {"atoms": 72, "nearest_image_Å": 11}, "main": {"atoms": 120, "nearest_image_Å": 12.7, "matrix": [[4, 0, 0], [0, -1, -1], [3, 5, 0]], "k_point": [0.23, 0.27, 0.25]}, "large": {"atoms": 240, "nearest_image_Å": 17.6}}}, "notes_on_the_results": {"notes_with_values_in_HSE06_unless_they_name_another_method": ["P_S(0) has a state whose carrier is too diffuse for this cell (32% of it is on the far half of the atoms), which isn't counted. As the cell gives it, it would be stable by up to 0.06 eV, so a level near that band may be missing."]}, "run_times": ["search of many r²SCAN relaxations, four at a time, in the small cell, 11 runs (72 atoms): 350 to 1,781 s each on 16 vCPUs (AMD EPYC).", "r²SCAN relaxation, in the main cell, 18 runs: 57 to 169 s each on 8 vCPUs (AMD EPYC).", "HSE06 band edges, in the primitive cell (6 atoms): 14 s on 32 vCPUs (AMD EPYC).", "r²SCAN band edges, in the primitive cell, 2 runs (6 atoms): 10 s each on 32 vCPUs (AMD EPYC).", "HSE06 relaxation, in the main cell, 5 runs: 6 to 38 s each on one H100.", "r²SCAN relaxation, in the large cell: 50 s on 32 vCPUs (AMD EPYC).", "r²SCAN relaxation, in the large cell, 3 runs: 5 to 8 s each on one H100.", "HSE06 band edges, in the primitive cell (6 atoms): 107 s on 16 vCPUs (Intel Xeon)."]}